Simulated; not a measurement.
{"property": "migration barrier of a dopant or an impurity", "host": "SnO2", "host_structure": "rutile", "guest": "Co", "defect": "interstitial Co", "charge": 3, "unpaired_electrons": 0, "choice_of_charge": "A rough first look in r²SCAN tried the charges +3, +2, +1 and 0, and set aside 0, for which it had no lowest form that held its carriers. This one was taken as the lowest of the rest over part of the gap. It needn't be the stable one at a given Fermi level.", "definition": "The highest point of the lowest path that was found on which the guest can travel without end in at least one direction, counted from the defect's lowest form (a form is a relaxed local minimum), at a fixed charge and spin. As for diffusion in equilibrium, the path needn't pass through that form, though a guest that starts there has to get out of it first. The guest may take a host atom's site while that atom stays beside it (within 3.3 Å for the lowest form, unless the path has a lower one, and about 4.7 Å on the way, or 0.3 Å more in the larger cell). It leaves out the energy to form the defect, and any trapping at others.", "method": "Plane-wave PAW DFT in our DFT code, on the host's r²SCAN lattice, with the supercell fixed and all atoms free. Forms were relaxed from many starts and joined by climbing-image elastic bands, in r²SCAN at 420 eV, in 72 sites with one mean-value k-point. The search then went on from its low forms and hops in 270 sites with one mean-value k-point. In all it took 183 relaxations and 111 bands in r²SCAN. r²SCAN's barrier is from single points on the deciding structures, at 520 eV with 2×2×2 k-points. HSE06's adds to each of those the change from r²SCAN to HSE06 in the 72-site cell, where both relaxed the forms and the bands. HSE06 had no search of its own. The barrier has no spin polarisation. Single points at 420 eV, with the searches' k-points, then tested the lowest form and the highest saddle against r²SCAN's triplet and, if that lay under 2.5 eV above, against a start with opposite spins. Warnings about magnetism can come from those. A charged cell has a uniform background, and no correction, which would nearly cancel in a barrier. There is no zero-point, thermal, spin–orbit or added dispersion term.", "known_errors": "Against measured barriers of interstitials, r²SCAN missed 13 in covalent semiconductors, mostly silicon, by 0.11 eV on average (at worst 0.75 too low); 5 of H, Li and He in TiO₂, SnO₂ and In₂O₃ by 0.42 eV on average (at worst 1.15 too low); and 10 loosely measured ones, most in nitrides, by 0.43 eV on average (at worst 1.15 too low). HSE06 did about as well. None was of a halogen or in HfO₂, ZrO₂ or Al₂O₃, and a measured barrier can include trapping or be along a harder direction. The search can miss a lower form or path. A second one, with other random starts and twice the effort, moved 3 of 97 barriers by over 0.1 eV. VASP, on the same structures, came within 0.02 eV of 18 r²SCAN barriers of closed-shell defects in hosts with a gap, on average, and 0.11 at worst.", "doubts": ["Some of these results are doubtful; see the notes after them."], "migration_barrier_eV": {"r2SCAN": 2.61, "HSE06": 2.21}, "r2SCAN_barrier_is_for_travel": "along [0 0 1]", "directions": {"about": "These are r²SCAN's as relaxed, and those by extent count from form A. Directions and planes are in the conventional cell, and stand for their equivalents, which together may span more dimensions than one path does. All but the lowest had a lighter search, and so are upper bounds.", "r2SCAN_barriers_by_extent_of_travel_eV": {"along [0 0 1]": 2.6, "in all three dimensions": 3.12}}, "path": {"about": "Structures and energies here are r²SCAN's as relaxed, before the final single points, and energies count from form A. A letter stands for all of a form's copies by symmetry, and a hop may be taken either way. Up to five of the lowest forms are listed, with those on the path. Other atoms than those named may lie well off their sites.", "forms": {"A": {"r2SCAN_energy_eV": 0.0, "is": "Co between the sites. Nearest to the guest are 6 O at 1.85 to 1.97 Å."}, "B": {"r2SCAN_energy_eV": 2.55, "is": "Co on a site of Sn, with a displaced Sn atom 2.6 Å from it. Nearest to the guest are 3 O at 1.81 to 1.86 Å and 2 O at 2.09 Å."}, "C": {"r2SCAN_energy_eV": 2.63, "is": "Co between the sites. Nearest to the guest are 6 O at 1.83 to 2.09 Å."}}, "hops": [{"hop": 1, "between": ["A", "A"], "largest_moves": "Co by 1.6 Å", "r2SCAN_energies_along_it_eV": [0.0, 0.35, 0.82, 1.77, 2.6, 1.48, 0.2, 0.0], "is_the_highest": true, "its_moments_or_occupations_change_on_the_way": true}], "a_sequence_of_hops_that_repeats": [1], "at_the_highest_saddle": "Nearest to the guest are 4 O at 1.82 Å."}, "other_spins_with_energies_over_this_lowest_form": [{"unpaired_electrons": 2, "lowest_form_eV": {"r2SCAN": 0.5, "HSE06": 0.3}, "top_of_its_path_eV": {"r2SCAN": 1.11, "HSE06": 0.92}}, {"unpaired_electrons": 4, "lowest_form_eV": {"r2SCAN_in_the_smaller_cell": 0.8}, "top_of_its_path_eV": {"r2SCAN_in_the_smaller_cell": 1.18}}], "r2SCAN_as_relaxed_by_sites_in_the_supercell_eV": {"72": 2.6, "270": 2.6, "72, for the larger cell's form and saddle": 2.59}, "structures": {"about": "The cells are the host's r²SCAN ones. The atoms are those within 4.5 Å of the guest, in Å from it, as r²SCAN relaxed them. The saddle needn't lie beside the lowest form.", "space_group": "P4_2/mnm (136)", "conventional_cell_ang": [[4.76, 0.0, 0.0], [0.0, 4.76, 0.0], [0.0, 0.0, 3.2]], "supercell_ang": [[14.28, 0.0, 0.0], [0.0, 14.28, 0.0], [0.0, 0.0, 16.002]], "lowest_form": ["Co 0.00 0.00 0.00", "O 1.02 1.54 0.00", "O -1.02 -1.54 0.00", "O 1.22 -0.76 1.35", "O -1.22 0.76 1.35", "O -1.22 0.76 -1.35", "O 1.22 -0.76 -1.35", "Sn 2.67 0.06 0.00", "Sn -2.67 -0.06 0.00", "Sn -0.01 -2.51 1.62", "Sn 0.01 2.51 1.62", "Sn 0.01 2.51 -1.62", "Sn -0.01 -2.51 -1.62", "O -0.93 3.32 0.00", "O 0.93 -3.32 0.00", "O 0.90 1.48 3.17", "O -0.90 -1.48 -3.17", "O -0.90 -1.48 3.17", "O 0.90 1.48 -3.17", "O 3.33 0.93 1.65", "O -3.33 -0.93 -1.65", "O -3.33 -0.93 1.65", "O 3.33 0.93 -1.65", "Sn -2.35 -0.03 -3.22", "Sn 2.35 0.03 -3.22", "Sn -2.35 -0.03 3.22", "Sn 2.35 0.03 3.22", "O -3.86 1.51 0.00", "O 3.86 -1.51 0.00", "O 1.48 3.88 1.60", "O -1.48 -3.88 1.60", "O -1.48 -3.88 -1.60", "O 1.48 3.88 -1.60"], "highest_saddle": ["Co 0.00 0.00 0.00", "O -0.94 -1.41 -0.66", "O 0.94 1.41 -0.66", "O 1.42 -0.94 0.66", "O -1.42 0.94 0.66", "Sn -2.66 -0.02 -0.86", "Sn 2.66 0.02 -0.86", "Sn 0.02 -2.66 0.87", "Sn -0.02 2.66 0.87", "O -1.45 0.87 -2.32", "O 1.45 -0.87 -2.32", "O 0.87 1.45 2.32", "O -0.87 -1.45 2.32", "Sn -0.04 2.41 -2.42", "Sn 0.04 -2.41 -2.42", "Sn -2.41 -0.04 2.42", "Sn 2.41 0.04 2.42", "O 0.92 -3.32 -0.81", "O -0.92 3.32 -0.81", "O 3.32 0.92 0.81", "O -3.32 -0.92 0.81", "O -3.32 -0.98 -2.46", "O 3.32 0.98 -2.46", "O 0.98 -3.32 2.47", "O -0.98 3.32 2.47", "O -1.51 -3.90 0.81", "O 1.51 3.90 0.81", "O -3.90 1.51 -0.80", "O 3.90 -1.51 -0.80", "O -0.89 -1.44 -3.97", "O 0.89 1.44 -3.97", "O 1.44 -0.89 3.97", "O -1.44 0.89 3.97"]}, "notes_on_the_results": {"doubts": ["At the highest saddle the closed shell isn't the lowest electronic state. With opposite spins free to part, and no net moment, a single point is lower in r²SCAN by 1.19 eV; in HSE06, on r²SCAN's structure in the smaller cell, by 0.81 eV; in HSE06, at its own highest saddle in the smaller cell, by 0.81 eV. In r²SCAN a state with two unpaired electrons is 1.49 eV lower than the closed shell. The barrier as calculated is the closed shell's, and so may be too high.", "If the spin changes on the way, to 2 unpaired electrons, the barrier in r²SCAN could be as low as 1.11 eV. The crossing between the spins wasn't calculated.", "If the spin changes on the way, to 2 unpaired electrons, the barrier in HSE06 could be as low as 0.92 eV. The crossing between the spins wasn't calculated.", "If the spin changes on the way, to 4 unpaired electrons, the barrier in r²SCAN in the smaller cell could be as low as 1.18 eV. The crossing between the spins wasn't calculated."]}, "warnings_in_any_run_including_those_set_aside": {"cutoff_below_recommended": "The cutoff of 420 eV is below the recommended 500 eV.", "changed_orbitals": "An atom's p, d or f electrons moved to other orbitals or atoms between two SCF runs.", "neb_electronic_states": "The barrier may be based on energies from two different electronic states.", "neb_end_point": "The last end point is at least 0.235 eV higher than another geometry on the same side of the energy maximum, so the barrier from this end point is underestimated.", "band_order_not_read": "Two electronic states cross at the path's highest point.", "changed_spin": "The magnetic moment of an atom or the cell changed by 0.2 Bohr magnetons between two SCF runs.", "lost_moment": "An atom or the cell lost its initial magnetic moment.", "changed_order": "The magnetic order differs from the initial order or from that of an earlier SCF run."}, "run_times": ["a first look at one charge, with several r²SCAN relaxations side by side, in our DFT code (73 atoms): 467 s on 16 vCPUs (AMD EPYC).", "a stretch of the search, which is many r²SCAN relaxations and elastic bands, in our DFT code, 7 runs (73 to 271 atoms): 716 to 8,847 s each on 16 vCPUs (AMD EPYC).", "r²SCAN single point, in our DFT code, 12 runs (73 atoms): 10 to 25 s each on 16 vCPUs (AMD EPYC).", "r²SCAN single point, at the higher cutoff and on the finer mesh, in our DFT code, 4 runs (271 atoms): 428 to 1,405 s each on 16 vCPUs (AMD EPYC).", "relaxations in r²SCAN and then in HSE06, in our DFT code, 2 runs (73 atoms): 71 to 262 s each on 16 vCPUs (AMD EPYC).", "elastic bands in r²SCAN and then in HSE06, with their ends' relaxations, in our DFT code, 2 runs (73 atoms): 395 to 1,171 s each on 16 vCPUs (AMD EPYC).", "HSE06 single point, in our DFT code, 2 runs (73 atoms): 49 to 111 s each on 16 vCPUs (AMD EPYC).", "r²SCAN single points that test a closed shell against spin-polarised states, in our DFT code (271 atoms): 1,336 s on 16 vCPUs (AMD EPYC).", "r²SCAN and HSE06 single points that test a closed shell against spin-polarised states, in our DFT code, 2 runs (73 atoms): 280 to 362 s each on 16 vCPUs (AMD EPYC).", "a stretch of the search, which is many r²SCAN relaxations and elastic bands, in our DFT code (271 atoms): 6,203 s on 32 vCPUs (AMD EPYC)."]}